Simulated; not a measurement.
{"property": "the formation energy of a kink in a step, from a kinked vicinal face", "crystal": "hcp Ru", "terrace": "(0001)", "step": "the close-packed steps (A and B in turn)", "kinked_faces": "(-1 4 -3 25)", "series": ["Kinks in the close-packed steps (A and B in turn) on Ru(0001), by the kinks' spacing", "Kinks every 3.5 periods in the close-packed steps (A and B in turn) between the (0001) terraces of hcp crystals, by the crystal"], "method": "Plane-wave PAW DFT in VASP 6.6.1, in r²SCAN+rVV10, PBEsol, RPBE and LDA, with the dataset Ru (made for PBE), a cutoff of 400 eV and 0.3 eV of first-order Methfessel–Paxton smearing, from which the energies are extrapolated to none. In rVV10, b is 11.95. PBEsol relaxed the atoms, keeping their symmetry, until no force passed 0.010 eV/Å, with rough real-space projectors and at least 6 k-points in the whole zone. Each method's energy is a single point on that structure, stretched to the method's own bulk lattice, on at least 25 k-points in PBEsol and as dense a mesh in the others. Each slab's energy includes a small correction for the truncation of its Ewald sum. The runs have no spin. There is no spin–orbit, zero-point or thermal term. No reconstruction was tried, though some real faces and edges have one.", "definitions": "At a kink a step moves sideways by one row of atoms. Its energy is that of a vicinal face with regularly kinked steps, less that of its terraces, from flat slabs, and less that of the same length of straight step, from a vicinal face with nearly the same terraces' width and thickness. It includes the kinks' interaction at this spacing. It is the mean for a kink in an A step and one in a B step, which a vicinal face of this crystal can't part. The distance between thermal kinks is an estimate for independent single kinks with no vibrational entropy: a × (1 + exp(ε/kT)/2), where a is the spacing of the edge's atoms and ε is the kink's energy. As it comes from the A and B steps' mean energy, kinks would lie closer than that on the step where they're cheaper, and further apart on the other. Each slab was cut from the bulk crystal with a centre of inversion, so that its two faces are alike, and no atom is held. Lengths are in Å, and atoms are listed from the outermost in. Neighbours are those within 3.15 Å as cut. An atom's move and the mean change in its distances to them are from the slab as cut. Its d centre is the mean energy of its filled d states, relative to the Fermi level.", "kink_energy_meV": {"r²SCAN+rVV10": 321, "PBEsol": 328, "RPBE": 276, "LDA": 338}, "changes_in_PBEsol's_kink_energy_in_numerical_checks": {"slabs about 9.5 Å thick in place of 12.5": "-16 meV (5%)", "a k-mesh about 1.25 times as coarse each way": "-5 meV (1%)"}, "trial_with_spin": "In r²SCAN+rVV10, on the relaxation's k-mesh and begun with 1 μB on each transition-metal atom, the thinner kinked slab kept up to 0.57 μB on an atom, and changed in energy by -2 meV for each kink, with its terrace and all that lies beneath.", "mean_distance_between_thermal_kinks_nm": {"200 °C": {"r²SCAN+rVV10": 350.0, "PBEsol": 420.0, "RPBE": 120.0, "LDA": 540.0}, "400 °C": {"r²SCAN+rVV10": 34.0, "PBEsol": 39.0, "RPBE": 16.0, "LDA": 46.0}}, "straight_step's_energy_at_this_thickness_meV_per_period": {"r²SCAN+rVV10": 569, "PBEsol": 569, "RPBE": 464, "LDA": 594}, "in_PBEsol": {"kinked_slabs": [{"kinks'_spacing_ang": 9.4, "terraces'_mean_width_ang": 8.3, "missing_neighbours_per_kink_beyond_the_straight_step's": 1.0, "fall_in_the_kink's_energy_by_relaxation_meV": 19, "face": "(-1 4 -3 25)", "atoms": {"Ru": 148}, "thickness_in_the_terrace's_layers": 5.9, "cell_ang": [[9.687, 0.0, 0.0], [2.608, 16.68, 0.0], [0.0, 0.0, 24.0]], "upper_face's_atoms_that_lack_neighbours": ["Ru at 2.24 1.91 17.82; 6 neighbours; moved by +0.01 -0.07 -0.18; bonds -3.4%; d centre -2.46 eV", "Ru at 5.62 10.16 17.81; 6 neighbours; moved by +0.03 -0.06 -0.16; bonds -3.1%; d centre -2.43 eV", "Ru at 4.81 1.29 17.68; 7 neighbours; moved by -0.03 -0.07 -0.15; bonds -2.7%; d centre -2.56 eV", "Ru at 8.15 9.53 17.66; 7 neighbours; moved by -0.05 -0.07 -0.14; bonds -2.8%; d centre -2.62 eV", "Ru at 7.44 0.66 17.53; 7 neighbours; moved by -0.02 -0.07 -0.14; bonds -2.1%; d centre -2.51 eV", "Ru at 10.80 8.90 17.51; 7 neighbours; moved by -0.01 -0.07 -0.13; bonds -2.3%; d centre -2.55 eV", "Ru at 0.42 0.11 17.38; 8 neighbours; moved by +0.05 -0.01 -0.12; bonds -1.8%; d centre -2.68 eV", "Ru at 3.73 8.33 17.36; 8 neighbours; moved by +0.01 -0.02 -0.11; bonds -1.7%; d centre -2.67 eV", "Ru at 5.61 16.19 17.23; 9 neighbours; moved by +0.02 +0.02 -0.11; bonds -2.0%; d centre -2.92 eV", "Ru at 6.35 7.75 17.21; 9 neighbours; moved by +0.01 +0.03 -0.10; bonds -1.8%; d centre -2.91 eV", "Ru at 8.21 15.59 17.08; 9 neighbours; moved by +0.01 +0.04 -0.09; bonds -1.7%; d centre -2.88 eV", "Ru at 8.95 7.15 17.06; 9 neighbours; moved by +0.01 +0.05 -0.09; bonds -1.7%; d centre -2.90 eV", "Ru at 10.80 14.95 16.93; 9 neighbours; moved by -0.01 +0.03 -0.08; bonds -1.3%; d centre -2.80 eV", "Ru at 1.86 6.49 16.90; 9 neighbours; moved by +0.00 +0.02 -0.09; bonds -1.6%; d centre -2.85 eV", "Ru at 3.72 14.32 16.77; 9 neighbours; moved by -0.01 +0.02 -0.08; bonds -1.2%; d centre -2.82 eV", "Ru at 4.46 5.87 16.74; 9 neighbours; moved by -0.01 +0.02 -0.08; bonds -1.2%; d centre -2.82 eV", "Ru at 6.33 13.68 16.62; 9 neighbours; moved by +0.00 +0.01 -0.07; bonds -0.9%; d centre -2.76 eV", "Ru at 7.07 5.22 16.58; 9 neighbours; moved by -0.01 +0.00 -0.08; bonds -1.1%; d centre -2.81 eV", "Ru at 8.95 13.06 16.45; 9 neighbours; moved by +0.01 +0.02 -0.07; bonds -1.1%; d centre -2.81 eV", "Ru at 9.67 4.61 16.44; 9 neighbours; moved by -0.02 +0.01 -0.06; bonds -1.0%; d centre -2.78 eV", "Ru at 2.61 4.01 16.34; 10 neighbours; moved by +0.00 +0.03 +0.01; bonds -0.2%; d centre -2.86 eV", "Ru at 11.56 12.44 16.30; 9 neighbours; moved by +0.01 +0.02 -0.06; bonds -1.2%; d centre -2.81 eV", "Ru at 4.46 11.81 16.20; 10 neighbours; moved by -0.01 +0.02 +0.01; bonds -0.4%; d centre -2.90 eV", "Ru at 5.22 3.39 16.17; 10 neighbours; moved by +0.00 +0.04 +0.01; bonds -0.3%; d centre -2.88 eV", "Ru at 7.10 11.22 16.06; 11 neighbours; moved by +0.02 +0.04 +0.03; bonds -0.4%; d centre -3.17 eV", "Ru at 7.82 2.77 16.01; 10 neighbours; moved by +0.00 +0.04 +0.01; bonds -0.5%; d centre -2.91 eV", "Ru at 9.70 10.58 15.89; 11 neighbours; moved by +0.01 +0.03 +0.03; bonds -0.2%; d centre -3.13 eV", "Ru at 0.70 2.13 15.86; 11 neighbours; moved by -0.04 +0.03 +0.02; bonds -0.5%; d centre -3.21 eV", "Ru at 2.62 9.96 15.75; 11 neighbours; moved by +0.01 +0.04 +0.05; bonds -0.3%; d centre -3.15 eV"]}], "straight_slab": {"terraces'_width_ang": 8.1, "face": "(01-17)", "atoms": {"Ru": 42}, "thickness_in_the_terrace's_layers": 6.0, "cell_ang": [[2.687, 0.0, 0.0], [1.343, 16.829, 0.0], [0.0, 0.0, 23.8]], "upper_face's_atoms_that_lack_neighbours": ["Ru at 3.36 10.01 17.67; 7 neighbours; moved by +0.00 -0.07 -0.13; bonds -2.5%; d centre -2.59 eV", "Ru at 2.02 1.23 17.56; 7 neighbours; moved by +0.00 -0.07 -0.15; bonds -2.5%; d centre -2.56 eV", "Ru at 2.02 7.88 17.13; 9 neighbours; moved by +0.00 +0.05 -0.09; bonds -1.6%; d centre -2.90 eV", "Ru at 2.02 15.92 17.03; 9 neighbours; moved by +0.00 +0.04 -0.09; bonds -1.6%; d centre -2.87 eV", "Ru at 0.67 5.58 16.56; 9 neighbours; moved by +0.00 +0.00 -0.08; bonds -1.0%; d centre -2.79 eV", "Ru at 3.36 13.63 16.47; 9 neighbours; moved by +0.00 +0.01 -0.06; bonds -1.0%; d centre -2.78 eV", "Ru at 2.02 3.37 16.06; 10 neighbours; moved by +0.00 +0.04 +0.01; bonds -0.3%; d centre -2.89 eV", "Ru at 2.02 11.41 15.98; 11 neighbours; moved by +0.00 +0.04 +0.03; bonds -0.3%; d centre -3.14 eV"]}}, "bulk_lattices_ang": {"r²SCAN+rVV10": {"a": 2.701, "c": 4.253}, "PBEsol": {"a": 2.687, "c": 4.235}, "RPBE": {"a": 2.728, "c": 4.299}, "LDA": {"a": 2.675, "c": 4.219}}, "run_times": ["r²SCAN+rVV10 fit of a bulk lattice, in VASP (2 atoms): 517 s on 16 vCPUs (AMD EPYC).", "PBEsol fit of a bulk lattice, in VASP (2 atoms): 189 s on 16 vCPUs (AMD EPYC).", "RPBE fit of a bulk lattice, in VASP (2 atoms): 158 s on 16 vCPUs (AMD EPYC).", "LDA fit of a bulk lattice, in VASP (2 atoms): 156 s on 16 vCPUs (AMD EPYC).", "PBEsol relaxation of a slab, in VASP, 4 runs (32 to 148 atoms): 369 to 3,402 s each on 32 vCPUs (AMD EPYC, Intel Xeon).", "r²SCAN+rVV10 single point of a slab, in VASP, 4 runs (42 to 148 atoms): 1,273 to 27,459 s each on 32 vCPUs (AMD EPYC, Intel Xeon).", "PBEsol relaxation of a slab, in VASP, 9 runs (4 to 12 atoms): 42 to 439 s each on 16 vCPUs (AMD EPYC, Intel Xeon).", "r²SCAN+rVV10 single point of a slab, in VASP, 9 runs (4 to 12 atoms): 128 to 954 s each on 16 vCPUs (AMD EPYC).", "PBEsol relaxation of a slab, in VASP, which ended unfinished (148 atoms): 7,293 s on 32 vCPUs (AMD EPYC).", "PBEsol single point of a slab, in VASP, 6 runs (32 to 148 atoms): 497 to 14,844 s each on 32 vCPUs (AMD EPYC).", "PBEsol single point of a slab, in VASP, 9 runs (4 to 12 atoms): 56 to 566 s each on 16 vCPUs (AMD EPYC).", "RPBE single point of a slab, in VASP, 2 runs (42 to 148 atoms): 1,251 to 16,808 s each on 32 vCPUs (AMD EPYC).", "RPBE single point of a slab, in VASP, 9 runs (4 to 12 atoms): 51 to 303 s each on 16 vCPUs (AMD EPYC).", "LDA single point of a slab, in VASP, 2 runs (42 to 148 atoms): 918 to 15,921 s each on 32 vCPUs (AMD EPYC).", "LDA single point of a slab, in VASP, 9 runs (4 to 12 atoms): 35 to 396 s each on 16 vCPUs (AMD EPYC)."]}